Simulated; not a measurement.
{"formula": "Sr3ScP3", "space_group": "P2_1/c", "property": "point defect", "of": {"defect": "interstitial H"}, "method": {"name": "r²SCAN+rVV10 supercell at one k-point, searched from several starting structures in PBEsol, corrected for its size, and set against HSE06's band edges", "program": "VASP 6.6.1, with our DFT code for the band edges and the permittivity, and pydefect 0.10.1 for the correction", "known_error": "Hydrogen's levels were 0.07 eV from measured ones on average in eight semiconductors; formation energies were 0.5 eV off for Schottky and Frenkel pairs, nearly all in halides, and a like calculation of neutral oxygen vacancies was 0.8 eV off."}, "notes": ["Charges from +1 to −1 were calculated, in a supercell of 56 atoms whose images lie 11.6 Å apart. There, at one mean-value k-point, away from Γ, VASP relaxed eleven defect structures with PBEsol, and then, with r²SCAN+rVV10, the best at each charge that the defect held. A relaxation stops, often at its first step in the second functional, once it is predicted to gain under 4 meV more in the first or 8 meV in the second, and that gain is counted. One that runs out of steps may have up to 50 meV left. The size correction (after Kumagai and Oba) uses a static permittivity of 13.9 to 14.9 by axis.", "H₂ is taken as no richer than at 1000 K and 1 bar, and all else is at 0 K.", "Only its likeliest places were calculated, so a lower one may have been missed. Only the nearest neighbours are listed, so longer bonds may be left out.", "The remaining notes are on the crystal's structure and ground state.", "The gap in r²SCAN+rVV10 is typically 20 to 30% too narrow, by our tests."], "caution": "Some of these results are doubtful; see the notes after them.", "values": {"host_band_gap_eV": 2.35, "stable_charges": [1, -1], "transition_levels": [{"charges": "+1/-1", "above_valence_band_eV": 1.32, "below_conduction_band_eV": 1.02}], "formation_energy_with_fermi_level_at_valence_band_top_eV": {"+1": 0.04, "-1": 2.68}, "formation_energy_with_fermi_level_in_mid_gap_eV": 1.21, "growth_for_these_energies": {"favours_the_defect": "most", "chemical_potentials_from_elements_at_0_K_eV": {"H": -0.98}, "in_equilibrium_with": ["the phases into which the crystal would decompose, in its place", "solid Sr₃P₂ from the Materials Project", "solid Sr₅P₄ (structure by analogy)", "solid Sr₅P₃H (structure by analogy)"]}}, "structure": {"cell": {"a": 8.717, "b": 7.664, "c": 12.157, "beta": 96.72}, "sites": [["Sr", "4e", 0.0901, 0.1666, 0.1269], ["Sr", "4e", 0.3125, 0.7356, 0.79], ["Sr", "4e", 0.4008, 0.2336, 0.9201], ["Sc", "4e", 0.1716, 0.5882, 0.0486], ["P", "4e", 0.0842, 0.0584, 0.3644], ["P", "4e", 0.2584, 0.6068, 0.5131], ["P", "4e", 0.3805, 0.0766, 0.6636]], "relaxed_in": "r²SCAN+rVV10", "starting_structure": "a calculated one from the Alexandria database"}, "ground_state": {"method": "r²SCAN+rVV10", "program": "our DFT code", "energy_above_hull_meV_per_atom": 33, "magnetic_order": "none"}, "notes_on_the_results": {"notes": ["Aligned by the mean electrostatic potential, HSE06's valence-band top lies 0.25 eV below r²SCAN+rVV10's, and its conduction-band bottom 0.22 eV above r²SCAN+rVV10's, whose gap is 1.89 eV with the supercell's settings. Unless it is said below, a deep level stays put while those edges move, so its depth changes by that edge's shift.", "The level (+1/−1) takes more than one electron at once (negative U), and there the charge 0 lies 0.57 eV higher with its electron self-trapped (and its self-interaction taken out).", "At a charge of +1, it has 1 P at 1.45 Å. At a charge of −1, it has 1 Sc at 1.96 Å and 3 Sr at 2.36 to 2.59 Å.", "These energies put the crystal 13 meV per atom above its competing phases of other formulas, which is within the functional's error, so it is taken as level with them, which narrows the chemical potentials' range or fixes them. From H₂ gas at 1000 K and 1 bar, whatever else that would form, H⁺ costs −0.23 eV with the Fermi level at the valence-band top.", "These further numbers aren't settled. The distortion that traps the electron costs 0.50 eV, so that its light would peak at 1.39 eV.", "With the Fermi level at the valence-band top, the formation energy is 1.92 eV at a charge of 0. By these runs that charge is never stable.", "The remaining notes are on the crystal's structure and ground state.", "The crystal lies 33 meV per atom above another structure of this formula, one built by analogy with a form of Sr₃InP₃, in space group Pnma."]}, "run_times": {"this_property": ["Our DFT code, r²SCAN single point (28 atoms, 18 k-points): 25 s on 4 vCPUs (Intel Xeon).", "Our DFT code, r²SCAN single point (28 atoms, 48 k-points): 15 s on 16 vCPUs (AMD EPYC).", "Our DFT code, r²SCAN single point with band energies, 4 runs (28 atoms): from 14 s (18 k-points, bands at 24 k-points) to 28 s (18 k-points, bands at 58 k-points) on 16 vCPUs, summing to 77 s.", "Our DFT code, HSE06 single point with band energies (28 atoms, 12 k-points, bands at 3 k-points): 4.4 min on 32 vCPUs (Intel Xeon).", "Our DFT code, r²SCAN DFPT Γ-point phonons, permittivity and Born charges with their ground state (28 atoms, 18 k-points, further k-points of its own for the field's response): 5.0 min on 16 vCPUs (Intel Xeon).", "pydefect, finite-size charge corrections, 17 runs: 1 to 3 s each on 4 vCPUs, summing to 36 s.", "Its runs, timed or not, include those on the perfect crystal, and any on an element, but not those behind its hull of competing phases."]}}